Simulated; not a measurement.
{"formula": "C8H8O4W", "space_group": "Aea2", "property": "Bader charges", "method": {"name": "r²SCAN+rVV10, with Bader's analysis of the density", "program": "our DFT code", "known_error": "In our tests on over 100 crystals, our DFT code's and VASP's mean charges of an element differed by 0.01 e in the median, and by about 0.3 e at most, in perchlorates, where our DFT code's match a calculation with all the electrons."}, "notes": ["Sites are numbered by element in the order of the structure's list, and are given only where an element's atoms differ by 0.05 e or more.", "A Bader charge is not an oxidation state: in a salt it's usually smaller, and in an alloy it also counts how the atoms share the space.", "Our own script averages the atoms' charges, and gives any maximum of the density on a bond between two like atoms of a non-metal or metalloid to those atoms.", "The values leave out spin–orbit coupling.", "The remaining notes are on the crystal's structure and ground state.", "In a crystal of molecules, the gap in r²SCAN+rVV10 was typically 35 to 45% narrower than by G₀W₀ in our tests."], "structure": {"cell": {"a": 12.229, "b": 6.192, "c": 12.34}, "sites": [["W", "4a", 0, 0, -0.0008], ["H", "8b", 0.0812, 0.0643, 0.4811], ["H", "8b", 0.1457, 0.227, 0.376], ["H", "8b", 0.1689, 0.2862, 0.6226], ["H", "8b", 0.2335, 0.4514, 0.5181], ["C", "8b", 0.0643, 0.1957, 0.1157], ["C", "8b", 0.0806, 0.1686, 0.8818], ["C", "8b", 0.117, 0.218, 0.4588], ["C", "8b", 0.1672, 0.3442, 0.5399], ["O", "8b", 0.1001, 0.3083, 0.1806], ["O", "8b", 0.1257, 0.2647, 0.816]], "relaxed_in": "r²SCAN+rVV10", "starting_structure": "a measured one from the Crystallography Open Database"}, "values": {"mean_charges_e": {"W": 1.64, "H": 0.06, "C": 0.34, "O": -1.2}, "charges_of_unlike_sites_e": {"C1": 0.89, "C2": 0.9, "C3": -0.23, "C4": -0.23}, "mean_basin_volumes_Å3": {"W": 12.1, "H": 6.2, "C": 10.4, "O": 20.0}}, "ground_state": {"method": "r²SCAN+rVV10", "program": "our DFT code", "energy_above_hull_meV_per_atom": 374, "magnetic_order": "none"}, "notes_on_the_results": {"notes": ["The basins leave out 4% of the cell, where the density is under 0.001 electrons per bohr³.", "The remaining notes are on the crystal's structure and ground state.", "Its volume ends 6% smaller than in the measured structure from which it began. The calculation leaves out thermal and zero-point expansion."]}, "run_times": {"this_property": ["Our DFT code, r²SCAN+rVV10 single point with Bader charges (42 atoms, 108 k-points): 42 s on 16 vCPUs (AMD EPYC)."]}}